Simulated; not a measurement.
{"series": "A free film of monoclinic (P2₁/c) HfO2 with (-111) faces, 6 layers of cations thick, at its crystal's own lattice, bare, doped with 1 × (2 Al for Hf and 1 O vacancy) in the cell", "what_changes": "the cell, in which a larger one dilutes the dopants", "about": "These values are gathered from the members' own records, and the series may have further members that aren't given here. A pair of members is compared in the methods that have both. The methods disagree on it if two put it in opposite orders, each by more than any stated margin, and it's otherwise too close to tell if one is within that margin. Signs are counted likewise. A percentage is null where the mean size is within the margin. Agreement between methods doesn't show that they're right.", "quantities": [{"quantity": "the segregation energy from the middle to the top layer, in eV for each atom of the first-named dopant", "methods_and_checks": ["Single points, in VASP unless another code is named, on r²SCAN+rVV10 structures that the learned potential PET-MAD searched, at 0 K with static nuclei. One-shot HSE06 is HSE06's energy and levels on r²SCAN+rVV10's orbitals, without self-consistency. Each member is in the lowest form that was found to keep its phase and its dopants' depth, and their sites in those needn't be alike. r²SCAN+rVV10's segregation energies, against 4 estimated from annealed surfaces (Y in ZrO2 and Al2O3, Ca in MgO and Mg in Al2O3): 143% off on average (our mark is 50%), and 3 are too large in size; 4 of 4 have the right sign. This missed our marks. Their trends across dopants, and the solution energies, are unchecked. A search with twice the effort, from another seed, found a lower form, by over 0.05 eV a cell, in 3 of 35 of the dopants' depths that keep their phase. The largest gain was 1.05 eV a cell, or 70% of their mean solution energy."], "members": [{"member": "1×1", "note": "Its record lists doubts. With the dopants in the second layer, the O vacancy has ended at or partly at the top face, so the values there include its own segregation.", "r²SCAN+rVV10": -0.756, "r²SCAN": -0.695, "PBEsol": -0.608, "LDA": -0.643, "one-shot HSE06": -0.643}, {"member": "2×1", "r²SCAN+rVV10": -1.045, "r²SCAN": -0.92, "PBEsol": -0.872, "LDA": -0.97, "one-shot HSE06": -0.829}], "agreement": {"margin": 0.03, "all methods": {"on_each_member's_sign": {"agree": 2, "disagree": 0}, "on_each_pair's_order": {"agree": 1, "disagree": 0}}, "r²SCAN against r²SCAN+rVV10": {"on_each_member's_sign": {"agree": 2, "disagree": 0}, "on_each_pair's_order": {"agree": 1, "disagree": 0}, "mean_difference": 0.093, "mean_absolute_difference_as_percent_of_the_mean_size": 10.3, "mean_absolute_difference_in_changes_between_members_as_percent_of_their_mean_size": 22.1}, "PBEsol against r²SCAN+rVV10": {"on_each_member's_sign": {"agree": 2, "disagree": 0}, "on_each_pair's_order": {"agree": 1, "disagree": 0}, "mean_difference": 0.16, "mean_absolute_difference_as_percent_of_the_mean_size": 17.8, "mean_absolute_difference_in_changes_between_members_as_percent_of_their_mean_size": 8.7}, "LDA against r²SCAN+rVV10": {"on_each_member's_sign": {"agree": 2, "disagree": 0}, "on_each_pair's_order": {"agree": 1, "disagree": 0}, "mean_difference": 0.094, "mean_absolute_difference_as_percent_of_the_mean_size": 10.4, "mean_absolute_difference_in_changes_between_members_as_percent_of_their_mean_size": 13.1}, "one-shot HSE06 against r²SCAN+rVV10": {"on_each_member's_sign": {"agree": 2, "disagree": 0}, "on_each_pair's_order": {"agree": 1, "disagree": 0}, "mean_difference": 0.164, "mean_absolute_difference_as_percent_of_the_mean_size": 18.3, "mean_absolute_difference_in_changes_between_members_as_percent_of_their_mean_size": 35.6}}}, {"quantity": "the segregation energy from the middle to the second layer, in eV for each atom of the first-named dopant", "methods_and_checks": ["Single points, in VASP unless another code is named, on r²SCAN+rVV10 structures that the learned potential PET-MAD searched, at 0 K with static nuclei. One-shot HSE06 is HSE06's energy and levels on r²SCAN+rVV10's orbitals, without self-consistency. Each member is in the lowest form that was found to keep its phase and its dopants' depth, and their sites in those needn't be alike. r²SCAN+rVV10's segregation energies, against 4 estimated from annealed surfaces (Y in ZrO2 and Al2O3, Ca in MgO and Mg in Al2O3): 143% off on average (our mark is 50%), and 3 are too large in size; 4 of 4 have the right sign. This missed our marks. Their trends across dopants, and the solution energies, are unchecked. A search with twice the effort, from another seed, found a lower form, by over 0.05 eV a cell, in 3 of 35 of the dopants' depths that keep their phase. The largest gain was 1.05 eV a cell, or 70% of their mean solution energy."], "members": [{"member": "1×1", "note": "Its record lists doubts. With the dopants in the second layer, the O vacancy has ended at or partly at the top face, so the values there include its own segregation.", "r²SCAN+rVV10": -0.429, "r²SCAN": -0.35, "PBEsol": -0.36, "LDA": -0.462, "one-shot HSE06": -0.304}, {"member": "2×1", "r²SCAN+rVV10": -0.211, "r²SCAN": -0.179, "PBEsol": -0.195, "LDA": -0.256, "one-shot HSE06": -0.176}], "agreement": {"margin": 0.03, "all methods": {"on_each_member's_sign": {"agree": 2, "disagree": 0}, "on_each_pair's_order": {"agree": 1, "disagree": 0}}, "r²SCAN against r²SCAN+rVV10": {"on_each_member's_sign": {"agree": 2, "disagree": 0}, "on_each_pair's_order": {"agree": 1, "disagree": 0}, "mean_difference": 0.0555, "mean_absolute_difference_as_percent_of_the_mean_size": 17.3, "mean_absolute_difference_in_changes_between_members_as_percent_of_their_mean_size": 21.6}, "PBEsol against r²SCAN+rVV10": {"on_each_member's_sign": {"agree": 2, "disagree": 0}, "on_each_pair's_order": {"agree": 1, "disagree": 0}, "mean_difference": 0.0425, "mean_absolute_difference_as_percent_of_the_mean_size": 13.3, "mean_absolute_difference_in_changes_between_members_as_percent_of_their_mean_size": 24.3}, "LDA against r²SCAN+rVV10": {"on_each_member's_sign": {"agree": 2, "disagree": 0}, "on_each_pair's_order": {"agree": 1, "disagree": 0}, "mean_difference": -0.039, "mean_absolute_difference_as_percent_of_the_mean_size": 12.2, "mean_absolute_difference_in_changes_between_members_as_percent_of_their_mean_size": 5.5}, "one-shot HSE06 against r²SCAN+rVV10": {"on_each_member's_sign": {"agree": 2, "disagree": 0}, "on_each_pair's_order": {"agree": 1, "disagree": 0}, "mean_difference": 0.08, "mean_absolute_difference_as_percent_of_the_mean_size": 25.0, "mean_absolute_difference_in_changes_between_members_as_percent_of_their_mean_size": 41.3}}}, {"quantity": "the segregation energy from the second to the top layer, in eV for each atom of the first-named dopant", "methods_and_checks": ["Single points, in VASP unless another code is named, on r²SCAN+rVV10 structures that the learned potential PET-MAD searched, at 0 K with static nuclei. One-shot HSE06 is HSE06's energy and levels on r²SCAN+rVV10's orbitals, without self-consistency. Each member is in the lowest form that was found to keep its phase and its dopants' depth, and their sites in those needn't be alike. r²SCAN+rVV10's segregation energies, against 4 estimated from annealed surfaces (Y in ZrO2 and Al2O3, Ca in MgO and Mg in Al2O3): 143% off on average (our mark is 50%), and 3 are too large in size; 4 of 4 have the right sign. This missed our marks. Their trends across dopants, and the solution energies, are unchecked. A search with twice the effort, from another seed, found a lower form, by over 0.05 eV a cell, in 3 of 35 of the dopants' depths that keep their phase. The largest gain was 1.05 eV a cell, or 70% of their mean solution energy."], "members": [{"member": "1×1", "note": "Its record lists doubts. With the dopants in the second layer, the O vacancy has ended at or partly at the top face, so the values there include its own segregation.", "r²SCAN+rVV10": -0.327, "r²SCAN": -0.345, "PBEsol": -0.248, "LDA": -0.181, "one-shot HSE06": -0.339}, {"member": "2×1", "r²SCAN+rVV10": -0.834, "r²SCAN": -0.741, "PBEsol": -0.678, "LDA": -0.714, "one-shot HSE06": -0.653}], "agreement": {"margin": 0.03, "all methods": {"on_each_member's_sign": {"agree": 2, "disagree": 0}, "on_each_pair's_order": {"agree": 1, "disagree": 0}}, "r²SCAN against r²SCAN+rVV10": {"on_each_member's_sign": {"agree": 2, "disagree": 0}, "on_each_pair's_order": {"agree": 1, "disagree": 0}, "mean_difference": 0.0375, "mean_absolute_difference_as_percent_of_the_mean_size": 9.6, "mean_absolute_difference_in_changes_between_members_as_percent_of_their_mean_size": 21.9}, "PBEsol against r²SCAN+rVV10": {"on_each_member's_sign": {"agree": 2, "disagree": 0}, "on_each_pair's_order": {"agree": 1, "disagree": 0}, "mean_difference": 0.117, "mean_absolute_difference_as_percent_of_the_mean_size": 20.2, "mean_absolute_difference_in_changes_between_members_as_percent_of_their_mean_size": 15.2}, "LDA against r²SCAN+rVV10": {"on_each_member's_sign": {"agree": 2, "disagree": 0}, "on_each_pair's_order": {"agree": 1, "disagree": 0}, "mean_difference": 0.133, "mean_absolute_difference_as_percent_of_the_mean_size": 22.9, "mean_absolute_difference_in_changes_between_members_as_percent_of_their_mean_size": 5.1}, "one-shot HSE06 against r²SCAN+rVV10": {"on_each_member's_sign": {"agree": 2, "disagree": 0}, "on_each_pair's_order": {"agree": 1, "disagree": 0}, "mean_difference": 0.0845, "mean_absolute_difference_as_percent_of_the_mean_size": 16.6, "mean_absolute_difference_in_changes_between_members_as_percent_of_their_mean_size": 38.1}}}, {"quantity": "the solution energy in the middle, against the dopants' and the host's own compounds, in eV for each atom of the first-named dopant", "methods_and_checks": ["Single points, in VASP unless another code is named, on r²SCAN+rVV10 structures that the learned potential PET-MAD searched, at 0 K with static nuclei. One-shot HSE06 is HSE06's energy and levels on r²SCAN+rVV10's orbitals, without self-consistency. Each member is in the lowest form that was found to keep its phase and its dopants' depth, and their sites in those needn't be alike. r²SCAN+rVV10's segregation energies, against 4 estimated from annealed surfaces (Y in ZrO2 and Al2O3, Ca in MgO and Mg in Al2O3): 143% off on average (our mark is 50%), and 3 are too large in size; 4 of 4 have the right sign. This missed our marks. Their trends across dopants, and the solution energies, are unchecked. A search with twice the effort, from another seed, found a lower form, by over 0.05 eV a cell, in 3 of 35 of the dopants' depths that keep their phase. The largest gain was 1.05 eV a cell, or 70% of their mean solution energy."], "members": [{"member": "1×1", "note": "Its record lists doubts. With the dopants in the second layer, the O vacancy has ended at or partly at the top face, so the values there include its own segregation.", "r²SCAN+rVV10": 1.618, "r²SCAN": 1.524, "PBEsol": 1.47, "LDA": 1.601, "one-shot HSE06": 1.458}, {"member": "2×1", "r²SCAN+rVV10": 1.709, "r²SCAN": 1.599, "PBEsol": 1.529, "LDA": 1.737, "one-shot HSE06": 1.542}], "agreement": {"margin": 0.03, "all methods": {"on_each_member's_sign": {"agree": 2, "disagree": 0}, "on_each_pair's_order": {"agree": 1, "disagree": 0}}, "r²SCAN against r²SCAN+rVV10": {"on_each_member's_sign": {"agree": 2, "disagree": 0}, "on_each_pair's_order": {"agree": 1, "disagree": 0}, "mean_difference": -0.102, "mean_absolute_difference_as_percent_of_the_mean_size": 6.1, "mean_absolute_difference_in_changes_between_members_as_percent_of_their_mean_size": 17.6}, "PBEsol against r²SCAN+rVV10": {"on_each_member's_sign": {"agree": 2, "disagree": 0}, "on_each_pair's_order": {"agree": 1, "disagree": 0}, "mean_difference": -0.164, "mean_absolute_difference_as_percent_of_the_mean_size": 9.9, "mean_absolute_difference_in_changes_between_members_as_percent_of_their_mean_size": 35.2}, "LDA against r²SCAN+rVV10": {"on_each_member's_sign": {"agree": 2, "disagree": 0}, "on_each_pair's_order": {"agree": 1, "disagree": 0}, "mean_difference": 0.0055, "mean_absolute_difference_as_percent_of_the_mean_size": 1.4, "mean_absolute_difference_in_changes_between_members_as_percent_of_their_mean_size": 49.5}, "one-shot HSE06 against r²SCAN+rVV10": {"on_each_member's_sign": {"agree": 2, "disagree": 0}, "on_each_pair's_order": {"agree": 1, "disagree": 0}, "mean_difference": -0.164, "mean_absolute_difference_as_percent_of_the_mean_size": 9.8, "mean_absolute_difference_in_changes_between_members_as_percent_of_their_mean_size": 7.7}}}, {"quantity": "the solution energy in the top layer, against the dopants' and the host's own compounds, in eV for each atom of the first-named dopant", "methods_and_checks": ["Single points, in VASP unless another code is named, on r²SCAN+rVV10 structures that the learned potential PET-MAD searched, at 0 K with static nuclei. One-shot HSE06 is HSE06's energy and levels on r²SCAN+rVV10's orbitals, without self-consistency. Each member is in the lowest form that was found to keep its phase and its dopants' depth, and their sites in those needn't be alike. r²SCAN+rVV10's segregation energies, against 4 estimated from annealed surfaces (Y in ZrO2 and Al2O3, Ca in MgO and Mg in Al2O3): 143% off on average (our mark is 50%), and 3 are too large in size; 4 of 4 have the right sign. This missed our marks. Their trends across dopants, and the solution energies, are unchecked. A search with twice the effort, from another seed, found a lower form, by over 0.05 eV a cell, in 3 of 35 of the dopants' depths that keep their phase. The largest gain was 1.05 eV a cell, or 70% of their mean solution energy."], "members": [{"member": "1×1", "note": "Its record lists doubts. With the dopants in the second layer, the O vacancy has ended at or partly at the top face, so the values there include its own segregation.", "r²SCAN+rVV10": 0.862, "r²SCAN": 0.83, "PBEsol": 0.862, "LDA": 0.958, "one-shot HSE06": 0.815}, {"member": "2×1", "r²SCAN+rVV10": 0.664, "r²SCAN": 0.679, "PBEsol": 0.657, "LDA": 0.768, "one-shot HSE06": 0.713}], "agreement": {"margin": 0.03, "all methods": {"on_each_member's_sign": {"agree": 2, "disagree": 0}, "on_each_pair's_order": {"agree": 1, "disagree": 0}}, "r²SCAN against r²SCAN+rVV10": {"on_each_member's_sign": {"agree": 2, "disagree": 0}, "on_each_pair's_order": {"agree": 1, "disagree": 0}, "mean_difference": -0.0085, "mean_absolute_difference_as_percent_of_the_mean_size": 3.1, "mean_absolute_difference_in_changes_between_members_as_percent_of_their_mean_size": 23.7}, "PBEsol against r²SCAN+rVV10": {"on_each_member's_sign": {"agree": 2, "disagree": 0}, "on_each_pair's_order": {"agree": 1, "disagree": 0}, "mean_difference": -0.0035, "mean_absolute_difference_as_percent_of_the_mean_size": 0.5, "mean_absolute_difference_in_changes_between_members_as_percent_of_their_mean_size": 3.5}, "LDA against r²SCAN+rVV10": {"on_each_member's_sign": {"agree": 2, "disagree": 0}, "on_each_pair's_order": {"agree": 1, "disagree": 0}, "mean_difference": 0.1, "mean_absolute_difference_as_percent_of_the_mean_size": 13.1, "mean_absolute_difference_in_changes_between_members_as_percent_of_their_mean_size": 4.0}, "one-shot HSE06 against r²SCAN+rVV10": {"on_each_member's_sign": {"agree": 2, "disagree": 0}, "on_each_pair's_order": {"agree": 1, "disagree": 0}, "mean_difference": 0.001, "mean_absolute_difference_as_percent_of_the_mean_size": 6.3, "mean_absolute_difference_in_changes_between_members_as_percent_of_their_mean_size": 48.5}}}, {"quantity": "the change in the top's vacuum level over the bottom's, with the dopants in the top layer, in eV", "methods_and_checks": ["Single points, in VASP unless another code is named, on r²SCAN+rVV10 structures that the learned potential PET-MAD searched, at 0 K with static nuclei. One-shot HSE06 is HSE06's energy and levels on r²SCAN+rVV10's orbitals, without self-consistency. Each member is in the lowest form that was found to keep its phase and its dopants' depth, and their sites in those needn't be alike. It hasn't been checked against measurements. A search with twice the effort, from another seed, found a lower form, by over 0.05 eV a cell, in 3 of 35 of the dopants' depths that keep their phase. The largest gain was 1.05 eV a cell, or 70% of their mean solution energy. A doped film often has several nearly tied forms, and which is lowest can change the vacuum's step by 1 eV, or as much as its whole size."], "members": [{"member": "1×1", "note": "Its record lists doubts. With the dopants in the second layer, the O vacancy has ended at or partly at the top face, so the values there include its own segregation.", "r²SCAN+rVV10": 0.17, "r²SCAN": 0.18, "PBEsol": 0.16, "LDA": 0.15}, {"member": "2×1", "r²SCAN+rVV10": -0.46, "r²SCAN": -0.46, "PBEsol": -0.43, "LDA": -0.42}], "agreement": {"margin": 0.05, "all methods": {"on_each_member's_sign": {"agree": 2, "disagree": 0}, "on_each_pair's_order": {"agree": 1, "disagree": 0}}, "r²SCAN against r²SCAN+rVV10": {"on_each_member's_sign": {"agree": 2, "disagree": 0}, "on_each_pair's_order": {"agree": 1, "disagree": 0}, "mean_difference": 0.005, "mean_absolute_difference_as_percent_of_the_mean_size": 1.6, "mean_absolute_difference_in_changes_between_members_as_percent_of_their_mean_size": 1.6}, "PBEsol against r²SCAN+rVV10": {"on_each_member's_sign": {"agree": 2, "disagree": 0}, "on_each_pair's_order": {"agree": 1, "disagree": 0}, "mean_difference": 0.01, "mean_absolute_difference_as_percent_of_the_mean_size": 6.3, "mean_absolute_difference_in_changes_between_members_as_percent_of_their_mean_size": 6.3}, "LDA against r²SCAN+rVV10": {"on_each_member's_sign": {"agree": 2, "disagree": 0}, "on_each_pair's_order": {"agree": 1, "disagree": 0}, "mean_difference": 0.01, "mean_absolute_difference_as_percent_of_the_mean_size": 9.5, "mean_absolute_difference_in_changes_between_members_as_percent_of_their_mean_size": 9.5}}}]}